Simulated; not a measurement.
{"formula": "Mg4InGa5", "space_group": "P4/mmm", "property": "electric field gradients and quadrupole couplings", "method": {"name": "r²SCAN", "program": "dft", "known_error": "In our tests on 74 crystals, 83 quadrupole couplings of various elements lay typically 10% from the measured ones, and within 25% four times in five, though small ones can be far off."}, "notes": ["The gradients are for atoms at rest. Vzz is the tensor's principal value of largest size. A coupling is the size of eQVzz/h, for the isotope's tabulated quadrupole moment Q (Stone, IAEA, INDC(NDS)-0833, 2021). A site's number counts its element's sites in the structure's order.", "Spin–orbit coupling is left out, which can move the gradients at and beside In. In our tests it moved some heavy elements' by next to nothing, and Bi's in Bi₂Se₃ by over half."], "caution": "Some of these results are doubtful; see the notes after them.", "values": {"sites": {"Mg1": {"Vzz_1e21_V_per_m2": 0.19, "asymmetry": 0.0, "isotope": "25Mg", "quadrupole_coupling_size_MHz": 0.91, "highest_NQR_line_MHz": 0.273}, "Mg2": {"Vzz_1e21_V_per_m2": 0.08, "asymmetry": 0.0, "isotope": "25Mg", "quadrupole_coupling_size_MHz": 0.407, "highest_NQR_line_MHz": 0.122}, "In": {"Vzz_1e21_V_per_m2": 1.41, "asymmetry": 0.0, "isotope": "115In", "quadrupole_coupling_size_MHz": 26.4, "highest_NQR_line_MHz": 4.4}, "Ga1": {"Vzz_1e21_V_per_m2": -2.81, "asymmetry": 0.0, "Vzz_axis": "along c", "isotope": "69Ga", "quadrupole_coupling_size_MHz": 11.6, "highest_NQR_line_MHz": 5.82}, "Ga2": {"Vzz_1e21_V_per_m2": -0.35, "asymmetry": 0.0, "Vzz_axis": "along c", "isotope": "69Ga", "quadrupole_coupling_size_MHz": 1.43, "highest_NQR_line_MHz": 0.715}, "Ga3": {"Vzz_1e21_V_per_m2": -3.36, "asymmetry": 0.0, "Vzz_axis": "along c", "isotope": "69Ga", "quadrupole_coupling_size_MHz": 13.9, "highest_NQR_line_MHz": 6.94}}}, "structure": {"cell": {"a": 3.09, "c": 20.159}, "sites": [["Mg", "2g", 0, 0, 0.2104], ["Mg", "2g", 0, 0, 0.4029], ["In", "1a", 0, 0, 0], ["Ga", "1d", 0.5, 0.5, 0.5], ["Ga", "2h", 0.5, 0.5, 0.1122], ["Ga", "2h", 0.5, 0.5, 0.3064]], "relaxed_in": "r²SCAN", "starting_structure": "a calculated one from the Alexandria database"}, "ground_state": {"method": "r²SCAN", "program": "dft", "energy_above_hull_meV_per_atom": 87, "magnetic_order": "none"}, "notes_on_the_results": {"notes": ["By Löwdin's projections, Ga1's p orbital along the axis of Vzz holds 1.09 electrons, and the two across it 0.86 each on average; Ga2's p orbital along the axis of Vzz holds 0.81 electrons, and the two across it 0.72 each on average; Ga3's p orbital along the axis of Vzz holds 1.11 electrons, and the two across it 0.86 each on average. These counts move charge from anions to cations, so they compare only between sites with like neighbours, and to about 0.03 electron. In our tests such counts followed large changes of a gradient, but not always those of about 10%.", "At Mg1, Mg2 and In, a coarser mesh of k-points may change the gradient by up to a quarter, or by 0.04 × 10²¹ V/m² where it is small."]}, "run_times": {"this_property": ["r²SCAN single point with electric field gradients (10 atoms, 2,028 k-points): 16 s on 16 vCPUs (AMD EPYC).", "r²SCAN single point with electric field gradients (10 atoms, 968 k-points): 38 s on 4 vCPUs (AMD EPYC).", "r²SCAN single point (10 atoms, 512 k-points): 23 s on 4 vCPUs (AMD EPYC).", "Together these used 8.3 vCPU-minutes."]}}